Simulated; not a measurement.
{"title": "Selective deposition: binding and first reactions of Co(iPr-amd)₂ [bis(N,N'-diisopropylacetamidinato)cobalt] on bare Cu(111)", "notation": "A star marks what is bound to the surface. iPr-amd is N,N'-diisopropylacetamidinato.", "series": [{"series": "Selective deposition: Co(iPr-amd)₂ [bis(N,N'-diisopropylacetamidinato)cobalt] on each surface", "what_changes": "the surface"}, {"series": "Selective deposition: each precursor on bare Cu(111)", "what_changes": "the precursor"}], "method": {"slab": "The slab was cut from the bulk crystal, with 4 atomic layers. The lowest 2 are held at the bulk's places. Its pattern was then repeated in a wider cell. For this record DFT relaxed all but the 54 held atoms of the slab's 108 (Cu₁₀₈), in a periodic cell of 13.08 by 13.08 Å at 120° (1.48 nm²) that is 30 Å high.", "dft": "Plane-wave PAW DFT in our DFT code, with a cutoff of 510 eV (around which the plane waves fade out), a 3×3 mesh of k-points shifted from Γ by 0.5 and 0.5 of a step, Gaussian smearing of 0.2 eV and a dipole correction. Each gas is one molecule in a box, at the same cutoff. Structures were converged on r²SCAN+rVV10's own forces, to 0.03 eV/Å unless a doubt says otherwise, by our optimiser, in which a learned potential only chooses the next point. Each energy is then a single point with a search for lower electronic states, magnetic ones included. The values in optB88-vdW, rev-vdW-DF2 and RPBE are such single points on r²SCAN+rVV10's structures, and not those methods' own minima or saddles. RPBE has no dispersion term, so can put a state that dispersion binds, as it does a large adsorbed molecule, far too high.", "search_for_poses": "Poses of the whole molecule were proposed by the learned potential PET-MAD-S 1.6.0 and another learned potential, from 240 starts and by brief heating. DFT relaxed 6 of the lowest. The bound state is the lowest that stayed whole, of those and of the reactions' own starts, and a lower one may exist.", "search_for_reactions": "The sorts of reaction were chosen by rule, from the molecule's groups and the face's sites. Each was searched with the potential PET-MAD (PET-MAD-S 1.6, learned from r²SCAN without spin), with D3(BJ) added, from many docked starts at a few sites of each kind and from the lowest poses, by climbing from half-made bonds and by driving them. DFT followed the likeliest paths of the likeliest sorts, going by their tops and by how firmly their products are held. A product is its own path's, and a lower one may lie at another site. A saddle has a negative curvature in DFT, and was followed down on both sides. No barrier was searched for between the gas, the bound state and a path's own start. A lower path, or another reaction altogether, may exist.", "warnings": "The optimiser's points go through the program's interface for dynamics, which can warn of a trajectory's energy whenever the search jumps to an unrelated structure. A real change of electronic state at a given structure shows against its single point, and is then listed as a doubt.", "states": "All of these are r²SCAN+rVV10's, unless a key names another method. An atom's number is its place in the cell, and a bonded neighbour is any atom within about 1.3 times the sum of the covalent radii, which at a saddle can be a mere contact. Energies count from the surface before the step, with any arriving gas far away. An imaginary wavenumber is from DFT's curvature along a direction that the optimiser's model gave, so its size is a lower limit. Atoms' moments are Hirshfeld's. Where a molecule has no bound empty level, its LUMO is a state of its box. A d band's centre is taken from 10 eV below the Fermi level to 5 eV above. The dipole is the whole cell's, and is positive where its positive end is on top. Lists of vibrations hold the other atoms still, and so can give a smaller imaginary one. Positions are those of the molecule and the atoms that hold it, with the vacuum along +z."}, "known_errors": ["This method's transition states missed our check against measurements: r²SCAN+rVV10 put 18 of 19, mostly of small molecules on silicon and metals, lower against the gas than experiments do, and was off by 0.38 eV on average (76% of their mean size, or 3.7 decades in a rate at 250 °C), and rev-vdW-DF2 by 0.30 eV (59%). A second check judged r²SCAN+rVV10's mean errors by pass marks that we fixed beforehand. Its measurements are mostly of small molecules, and its desorptions mostly of weakly bound ones, near 200 K. The 55 free-energy barriers to desorption from metals were 22% off, mostly too high, which passes, but is no better than guessing one value for all (rev-vdW-DF2 was 30% off, mostly too low, and misses). Without Au and Ag r²SCAN+rVV10's error is 32%, which would miss. The 31 on bare oxides and graphite were 18% off, which passes (rev-vdW-DF2 was 29% off, and misses). The 20 prefactors of desorption were 1.5 decades off, mostly too high, which only just passes, but is no better than guessing one value for all. The 16 free-energy barriers to a first reaction on metals were 26% off, mostly too low, which misses (rev-vdW-DF2 was 26% off, mostly too low, and misses). The 14 free-energy barriers to a layer's decomposition on metals were 51% off, mostly too high, which misses, and is no better than guessing one value for all (rev-vdW-DF2 was 50% off, and misses). The worst was four times too high, in a perfect layer that left its fragments no free site, and 3 more layers gave no value. The 10 chances that a precursor reacts at a collision were 4.2 decades off, too high in 8, which misses, and is no better than guessing one value for all (rev-vdW-DF2 was 4.0 decades off, too high in 8, and misses). About half of those references are our estimates from the dose that saturates a face, whereas the calculation is for its best site. The 12 chances that H₂ or CH₄ reacts at a collision with a metal were 1.6 decades off, too high in 12, which passes (rev-vdW-DF2 was 1.0 decades off, too high in 10, and passes). The 43 full layers' densities were 27% off, which misses. On metals the outcome was right for 42 of 43 molecules that react on heating, and 18 of 27 that leave whole, which misses. Another 5 of its slowest cases hadn't ended. No rate was checked for a precursor of Mo, Ru or Hf, on a native oxide, or for any precursor on a layer.", "In r²SCAN+rVV10, 39 bound states moved by 0.02 eV on average (1% of the binding), and by 0.2 eV at most. The tops of 34 fastest reactions moved by 0.11 eV (11% of the barrier): four were lower by 0.1 to 0.5 eV, and three were higher, the worst by 0.8 and 1.2 eV. Once a slower reaction's top fell by 0.5 eV, which made it the fastest. Both searches share their potentials and their rules for sites, so they can miss the same path.", "Four cases with cobalt's spin, three of them on its oxide, were repeated in VASP as r²SCAN+rVV10 single points. Of their 14 energies, 12 agree within 0.03 eV (by 1% of their mean size, on average). The other two are 0.4 and 1.1 eV higher in VASP (32% and 24%), which kept another spin in the first, and probably another electronic state in the second. Two repeats on the metal didn't finish.", "Outside the rates, energies are electronic ones, extrapolated to no smearing, with no zero-point, thermal or entropy terms and no spin–orbit coupling. They hold for this slab and coverage, and the slab's size wasn't varied for this case.", "The face is one ideal slab, without steps, defects or impurities other than any that its description names, and it carries one such molecule in each cell.", "These are calculated steps on ideal slabs, and no forecast of whether or where a film grows, even where the methods agree. A rule that we built on such steps called 22 of 50 published cases of selective deposition rightly (44%), where always saying “no selectivity” gets 25."], "doubts": ["Some of these results are doubtful; see the notes after them."], "binding": {"value": {"quantity": "adsorption energy, which is negative where it binds. With its sign turned it's the barrier to desorption, if none lies in the way of adsorption", "eV": {"r²SCAN+rVV10": -2.05, "optB88-vdW": -1.91, "rev-vdW-DF2": -1.59, "RPBE": 2.18}, "agreement": "The slab's 3 methods with dispersion agree on the sign, and span 0.46 eV, or 22% of r²SCAN+rVV10's value. RPBE, without dispersion, has the opposite sign to r²SCAN+rVV10."}, "relaxed_poses_above_the_lowest_in_r²SCAN+rVV10_eV": "0.00, 0.00, 0.00, 0.41, 0.52, 0.54. These are the relaxations' own energies, before any search for a lower magnetic state.", "held_by": "2 bonds between its N and the face's Cu and 2 bonds between its Co and the face's Cu", "shortest_distances_Å": {"its N to the face's Cu": 2.09, "its Co to the face's Cu": 2.5}, "its_most_stretched_bond": "Co–N, by 26%", "states": {"the surface alone": {"bonded_neighbours_Å": {"Cu85": "9 Cu at 2.50 to 2.52", "Cu104": "9 Cu at 2.50 to 2.52"}, "bader_charges_e": {"Cu85": -0.03, "Cu104": -0.03}, "work_function_eV": 4.94, "d_band_centres_from_the_fermi_level_eV": {"Cu85": -2.64, "Cu104": -2.64}, "dipole_e_Å": 0.01}, "the free molecule": {"bonded_neighbours_Å": {"Co109": "N143 2.00, N116 2.00, N113 2.00, N140 2.00", "N113": "C114 1.33, C111 1.45, Co109 2.00"}, "bader_charges_e": {"Co109": 1.18, "N113": -1.3}, "moments_muB": {"molecule": 3.0, "Co109": 2.57}, "homo_lumo_gap_eV": {"r²SCAN+rVV10": 2.3}}, "the bound molecule": {"bonded_neighbours_Å": {"Cu85": "N113 2.09, 9 Cu at 2.55 to 2.71", "Cu104": "9 Cu at 2.47 to 2.57, Co109 2.50", "Co109": "N140 1.96, N113 1.97, Cu104 2.50, Cu84 2.51", "N113": "C114 1.41, C111 1.49, Co109 1.97, Cu85 2.09"}, "bader_charges_e": {"Cu85": 0.2, "Cu104": -0.06, "Co109": 0.89, "N113": -1.16, "sum over the atoms from the gas": -0.23}, "moments_muB": {"cell": 2.45, "Cu85": 0.0, "Cu104": 0.0, "Co109": 2.2, "N113": 0.05}, "work_function_eV": 3.48, "dipole_e_Å": 1.21}}, "vibrations": {"method": "r²SCAN+rVV10, harmonic, with imaginary wavenumbers written as negative", "moving_atoms": "C16H34CoN4", "zero_point_energy_less_the_reactants_eV": 0.01, "wavenumbers_per_cm": [3121, 3118, 3118, 3106, 3104, 3102, 3102, 3096, 3095, 3094, 3090, 3087, 3084, 3078, 3074, 3062, 3055, 3051, 3047, 3039, 3023, 3019, 3019, 3012, 3005, 2991, 2989, 2973, 2969, 2964, 2932, 2932, 2895, 2868, 1613, 1601, 1504, 1496, 1491, 1489, 1488, 1485, 1484, 1480, 1473, 1470, 1465, 1462, 1461, 1456, 1455, 1453, 1450, 1447, 1442, 1441, 1395, 1393, 1392, 1391, 1381, 1378, 1377, 1370, 1368, 1367, 1365, 1361, 1346, 1346, 1342, 1326, 1316, 1304, 1262, 1244, 1189, 1179, 1174, 1166, 1157, 1145, 1137, 1135, 1135, 1124, 1119, 1106, 1042, 1036, 1032, 1024, 999, 979, 965, 949, 948, 939, 930, 928, 922, 916, 910, 903, 877, 874, 827, 810, 800, 788, 679, 642, 619, 588, 561, 531, 511, 492, 478, 470, 444, 426, 412, 404, 391, 375, 346, 331, 318, 311, 305, 295, 294, 286, 275, 270, 262, 250, 244, 240, 224, 214, 210, 199, 188, 175, 170, 152, 141, 136, 125, 114, 113, 110, 104, 98, 89, 75, 72, 66, 60, 51, 42, 30, 29]}, "positions_Å": "Cu82 -1.45 5.05 12.43; Cu84 0.72 3.75 12.12; Cu85 2.89 5.03 12.44; Cu104 0.72 6.32 12.12; Co109 0.70 5.04 14.27; C110 2.56 3.68 16.63; C111 3.13 3.73 15.21; C112 4.64 3.49 15.27; N113 2.65 4.96 14.51; C114 2.93 6.17 15.16; C115 4.36 6.56 15.44; N116 1.90 6.89 15.46; C117 2.07 8.15 16.18; C118 1.12 8.17 17.38; C119 1.82 9.35 15.27; H120 2.94 4.51 17.23; H121 2.85 2.75 17.13; H122 1.47 3.73 16.61; H123 2.69 2.91 14.62; H124 4.82 2.43 15.47; H125 5.13 3.73 14.32; H126 5.13 4.07 16.06; H127 4.63 6.39 16.48; H128 5.04 5.99 14.81; H129 4.52 7.62 15.21; H130 3.09 8.23 16.57; H131 1.31 9.06 17.98; H132 0.08 8.19 17.06; H133 1.27 7.29 18.01; H134 0.83 9.30 14.81; H135 1.90 10.28 15.83; H136 2.56 9.38 14.46; C137 -1.70 7.37 15.02; C138 -1.97 5.94 15.44; C139 -1.53 5.75 16.90; N140 -1.23 4.97 14.58; C141 -1.46 3.64 14.96; C142 -2.87 3.20 15.24; N143 -0.40 2.91 15.03; C144 -0.49 1.50 15.43; C145 0.85 0.82 15.23; C146 -0.90 1.36 16.90; H147 -2.11 8.07 15.74; H148 -0.62 7.55 14.91; H149 -2.20 7.60 14.06; H150 -3.04 5.75 15.35; H151 -1.75 4.74 17.26; H152 -0.46 5.91 16.98; H153 -2.05 6.46 17.55; H154 -3.00 2.14 15.04; H155 -3.16 3.40 16.27; H156 -3.57 3.75 14.59; H157 -1.23 0.99 14.79; H158 0.76 -0.26 15.35; H159 1.59 1.20 15.95; H160 1.25 1.01 14.23; H161 -0.20 1.90 17.53; H162 -1.90 1.74 17.10; H163 -0.87 0.31 17.19"}, "reactions": [{"sort": "scission of one of its C–H bonds", "equation": "Co(iPr-amd)₂ → C₁₆H₃₃CoN₄* + H*, by C–H scission", "reacting_bonds": {"where_the_path's_search_began": "at a C bonded to two C, one H and one N, with the molecule's H brought to a Cu atom bonded to nine Cu, and its C to a Cu atom bonded to nine Cu", "bonds_to_break": ["C138–H150"], "pairs_that_the_search_drew_together": ["H150–Cu99", "C138–Cu82"]}, "outcome": "One saddle was found on the path.", "values": [{"quantity": "barrier, from the bound molecule to the highest saddle", "eV": {"r²SCAN+rVV10": 0.89, "optB88-vdW": 0.94, "rev-vdW-DF2": 0.91, "RPBE": 0.81}, "agreement": "The slab's 3 methods with dispersion span 0.05 eV, or 6% of r²SCAN+rVV10's value."}, {"quantity": "energy of the highest saddle, from the reactants apart", "eV": {"r²SCAN+rVV10": -1.16, "optB88-vdW": -0.97, "rev-vdW-DF2": -0.68, "RPBE": 2.99}, "agreement": "The slab's 3 methods with dispersion agree on the sign, and span 0.48 eV, or 41% of r²SCAN+rVV10's value. RPBE, without dispersion, has the opposite sign to r²SCAN+rVV10."}, {"quantity": "reaction energy with all the products on the surface, from the reactants apart", "eV": {"r²SCAN+rVV10": -1.57, "optB88-vdW": -1.46, "rev-vdW-DF2": -1.16, "RPBE": 2.21}, "agreement": "The slab's 3 methods with dispersion agree on the sign, and span 0.41 eV, or 26% of r²SCAN+rVV10's value. RPBE, without dispersion, has the opposite sign to r²SCAN+rVV10."}], "states": [{"state": "the path's start", "is": "a minimum", "energy_eV": -2.05, "lengths_Å": {"C138–H150": 1.1, "H150–Cu99": 3.33, "C138–Cu82": 3.18}, "bonded_neighbours_Å": {"Cu82": "N140 2.16, 9 Cu at 2.54 to 2.71", "Cu99": "9 Cu at 2.47 to 2.56", "C138": "H150 1.10, N140 1.49, C137 1.51, C139 1.53", "H150": "C138 1.10"}, "bader_charges_e": {"Cu82": 0.18, "Cu99": -0.04, "C138": 0.37, "H150": -0.01, "sum over the atoms from the gas": -0.23}, "moments_muB": {"cell": 2.45, "Cu82": 0.0, "Cu99": 0.0, "C138": 0.0, "H150": 0.0}, "work_function_eV": 3.48, "dipole_e_Å": 1.21, "other_bonds_since_the_reactants": "Cu82–N140, Cu84–Co109, Cu85–N113 and Cu104–Co109 formed, and Co109–N116 and Co109–N143 parted"}, {"state": "the saddle", "is": "a saddle", "energy_eV": -1.16, "lengths_Å": {"C138–H150": 1.71, "H150–Cu99": 1.84, "C138–Cu82": 2.95}, "imaginary_wavenumber_per_cm": 737, "bonded_neighbours_Å": {"Cu82": "H150 1.81, 9 Cu at 2.49 to 2.56", "Cu99": "H150 1.84, 9 Cu at 2.49 to 2.55", "C138": "N140 1.35, C137 1.50, C139 1.51", "H150": "Cu82 1.81, Cu99 1.84"}, "bader_charges_e": {"Cu82": 0.1, "Cu99": 0.05, "C138": 0.54, "H150": -0.24, "sum over the atoms from the gas": -0.1}, "moments_muB": {"cell": 2.62, "Cu82": 0.0, "Cu99": 0.0, "C138": -0.01, "H150": 0.0}, "work_function_eV": 3.33, "dipole_e_Å": 1.33, "other_bonds_since_the_reactants": "Cu84–Co109, Cu85–N113 and Cu104–Co109 formed"}, {"state": "the path's end", "is": "a minimum", "energy_eV": -1.57, "lengths_Å": {"C138–H150": 3.0, "H150–Cu99": 1.71, "C138–Cu82": 3.61}, "bonded_neighbours_Å": {"Cu82": "H150 1.75, 9 Cu at 2.49 to 2.58", "Cu99": "H150 1.71, 9 Cu at 2.51 to 2.55", "C138": "N140 1.30, C137 1.48, C139 1.50", "H150": "Cu99 1.71, Cu94 1.71, Cu82 1.75"}, "bader_charges_e": {"Cu82": 0.1, "Cu99": 0.06, "C138": 0.7, "H150": -0.32, "sum over the atoms from the gas": -0.07}, "moments_muB": {"cell": 2.39, "Cu82": -0.01, "Cu99": 0.0, "C138": -0.01, "H150": 0.0}, "work_function_eV": 3.18, "dipole_e_Å": 1.45, "other_bonds_since_the_reactants": "Cu82–H150, Cu84–Co109, Cu85–Co109, Cu85–N113, Cu94–H150 and Cu104–Co109 formed, and Co109–N143 parted"}], "vibrations_at_its_top": {"method": "r²SCAN+rVV10, harmonic, with imaginary wavenumbers written as negative", "moving_atoms": "C16H34CoN4", "zero_point_energy_less_the_reactants_eV": -0.16, "wavenumbers_per_cm": [3151, 3146, 3128, 3117, 3116, 3114, 3108, 3099, 3096, 3095, 3092, 3089, 3087, 3083, 3078, 3077, 3066, 3063, 3048, 3046, 3026, 3026, 3020, 3010, 3007, 3003, 2992, 2987, 2985, 2978, 2966, 2945, 2929, 1596, 1558, 1502, 1498, 1497, 1492, 1490, 1484, 1484, 1480, 1476, 1475, 1470, 1465, 1465, 1463, 1459, 1453, 1448, 1446, 1446, 1444, 1420, 1396, 1393, 1392, 1387, 1384, 1382, 1380, 1376, 1371, 1369, 1367, 1366, 1359, 1352, 1321, 1315, 1304, 1265, 1239, 1187, 1177, 1169, 1162, 1152, 1144, 1135, 1133, 1110, 1107, 1090, 1042, 1034, 1032, 1017, 997, 982, 968, 954, 950, 945, 938, 927, 923, 919, 917, 911, 894, 876, 826, 818, 814, 780, 764, 675, 672, 620, 599, 544, 533, 525, 510, 487, 470, 448, 443, 420, 406, 375, 366, 335, 327, 316, 312, 308, 305, 297, 292, 286, 269, 256, 239, 230, 224, 219, 212, 206, 194, 183, 172, 168, 161, 148, 145, 130, 128, 115, 111, 103, 91, 83, 81, 78, 66, 57, 37, 32, 24, 21, -751]}, "positions_Å": {"the saddle": "Cu82 -1.45 5.03 12.19; Cu84 0.70 3.77 12.16; Cu85 2.90 5.04 12.45; Cu99 -3.63 6.28 12.15; Cu104 0.70 6.29 12.18; Co109 0.74 4.80 14.53; C110 3.15 3.92 16.70; C111 3.63 4.02 15.25; C112 5.15 4.19 15.23; N113 2.82 5.04 14.51; C114 2.76 6.28 15.13; C115 4.00 7.08 15.42; N116 1.55 6.65 15.40; C117 1.32 7.85 16.21; C118 0.50 7.43 17.43; C119 0.68 8.99 15.43; H120 3.38 4.83 17.25; H121 3.66 3.09 17.20; H122 2.08 3.74 16.75; H123 3.41 3.09 14.72; H124 5.61 3.22 15.47; H125 5.52 4.49 14.25; H126 5.50 4.92 15.96; H127 4.30 7.00 16.47; H128 4.83 6.74 14.80; H129 3.84 8.14 15.19; H130 2.28 8.22 16.58; H131 0.27 8.30 18.05; H132 -0.43 6.96 17.13; H133 1.06 6.72 18.04; H134 -0.30 8.72 15.02; H135 0.55 9.86 16.07; H136 1.31 9.28 14.58; C137 -2.17 6.71 15.05; C138 -2.38 5.23 14.98; C139 -3.73 4.83 15.53; N140 -1.24 4.52 15.09; C141 -1.12 3.17 15.33; C142 -2.29 2.25 15.47; N143 0.13 2.79 15.34; C144 0.45 1.39 15.67; C145 1.88 1.03 15.33; C146 0.20 1.12 17.15; H147 -2.97 7.26 14.55; H148 -2.19 7.01 16.11; H149 -1.21 6.99 14.62; H150 -2.84 5.12 13.34; H151 -4.14 3.91 15.12; H152 -3.65 4.72 16.62; H153 -4.44 5.63 15.31; H154 -1.99 1.21 15.49; H155 -2.86 2.47 16.38; H156 -2.96 2.38 14.61; H157 -0.19 0.73 15.06; H158 2.01 -0.05 15.37; H159 2.59 1.49 16.02; H160 2.14 1.35 14.31; H161 0.85 1.76 17.76; H162 -0.83 1.31 17.44; H163 0.44 0.08 17.39", "the path's end": "Cu82 -1.44 5.03 12.23; Cu84 0.70 3.76 12.14; Cu85 2.91 5.03 12.44; Cu94 -3.64 3.78 12.16; Cu99 -3.64 6.30 12.17; Cu104 0.70 6.30 12.15; Co109 0.86 5.02 14.30; C110 2.99 3.82 16.71; C111 3.44 3.83 15.25; C112 4.96 3.67 15.20; N113 2.85 4.99 14.52; C114 3.02 6.24 15.13; C115 4.40 6.74 15.46; N116 1.92 6.88 15.34; C117 1.93 8.13 16.10; C118 1.31 7.84 17.47; C119 1.22 9.27 15.38; H120 3.41 4.67 17.25; H121 3.34 2.91 17.20; H122 1.90 3.85 16.78; H123 3.00 2.96 14.74; H124 5.21 2.62 15.38; H125 5.38 3.93 14.22; H126 5.47 4.27 15.95; H127 4.63 6.63 16.52; H128 5.14 6.19 14.88; H129 4.49 7.79 15.20; H130 2.96 8.45 16.27; H131 1.29 8.75 18.07; H132 0.29 7.48 17.35; H133 1.88 7.08 18.00; H134 0.18 9.04 15.15; H135 1.25 10.17 15.98; H136 1.72 9.49 14.43; C137 -1.61 6.99 15.38; C138 -1.71 5.57 15.78; C139 -2.85 5.25 16.71; N140 -0.87 4.71 15.30; C141 -1.01 3.30 15.49; C142 -2.37 2.67 15.36; N143 0.09 2.69 15.63; C144 0.11 1.24 15.81; C145 1.50 0.70 15.50; C146 -0.29 0.88 17.24; H147 -2.47 7.22 14.73; H148 -1.67 7.67 16.23; H149 -0.70 7.18 14.81; H150 -2.95 5.03 13.10; H151 -3.77 5.17 16.13; H152 -2.70 4.33 17.27; H153 -2.99 6.08 17.40; H154 -2.29 1.78 14.73; H155 -2.77 2.35 16.32; H156 -3.08 3.34 14.88; H157 -0.60 0.77 15.11; H158 1.49 -0.39 15.53; H159 2.23 1.07 16.23; H160 1.82 1.00 14.50; H161 0.40 1.35 17.94; H162 -1.31 1.20 17.48; H163 -0.23 -0.21 17.38"}}], "other_sorts_that_were_searched": [{"sort": "scission of its Co–iPr-amd bond", "equation": "Co(iPr-amd)₂ → Co(iPr-amd)* + iPr-amd*", "outcome": "Its path starts from a molecule that has already opened or lost a ligand, so it gives no barrier for the whole molecule."}], "rates": {"about": "Rates are by transition-state theory, from each named method's energies on r²SCAN+rVV10's structures, with a value for each temperature. The spread is the range of the methods' logarithms. rev-vdW-DF2 and optB88-vdW are close kin, so their agreement shows little. Gases are ideal, with their translation, rigid rotation, symmetry number and spin. Calculated vibrations are r²SCAN+rVV10's harmonic ones, of the whole molecule and of the surface's light atoms that it engages. A small imaginary one counts as real, and any under 50 cm⁻¹ is raised to that. Every site is taken to cover 0.2 nm², to match the calculated one, to ignore its neighbours and to trap each molecule that strikes it while it's empty. Desorption follows from that by detailed balance. “At once” marks a constant over kT/h, about 10¹³ s⁻¹, where this theory fails and no spread is given. A reaction's rate is how fast an unreacted site is converted for good, if that were its only reaction. A product can fall back until its by-product leaves, or until a further step uses it up, which is assumed to take a second. Only the time that a site spends unreacted is counted, so a rate can exceed that step's. An H atom that splits off an arriving molecule on a metal is assumed not to return. The rate includes the wait for a molecule, so it can't exceed the collisions, and methods that all reach that limit may still differ on the barrier. Tunnelling, other conformers and a weakly bound molecule's free gliding are left out, so the spread isn't the whole error. These are single steps on an ideal face, and not rates of growth.", "celsius": [150, 250, 350, 450], "gas_pressure_Pa": 10, "log10_collisions_with_a_site_per_second": [4.1, 4.1, 4.1, 4.0], "the_whole_molecule": {"vibrations": "calculated", "entropy_of_adsorption_J_per_mol_K_at_250_C_and_1_bar": -293, "desorption": {"log10_prefactor_per_second_at_250_C": 23.2, "arrhenius_activation_energy_eV_at_250_C": {"r²SCAN+rVV10": 2.02, "rev-vdW-DF2": 1.55, "optB88-vdW": 1.88}, "log10_rate_constant_per_second": {"r²SCAN+rVV10": [-0.9, 3.7, 6.8, 9.0], "rev-vdW-DF2": [4.6, 8.2, 10.6, 12.3], "optB88-vdW": [0.7, 5.0, 7.9, 10.0], "spread": [5.5, 4.5, 3.8, 3.3]}}, "log10_share_of_sites_taken_if_it_did_not_react": {"r²SCAN+rVV10": [0.0, -0.2, -2.8, -5.0], "rev-vdW-DF2": [-0.6, -4.1, -6.5, -8.2], "optB88-vdW": [0.0, -1.0, -3.9, -6.0], "spread": [0.6, 3.9, 3.7, 3.2]}}, "reactions": [{"equation": "Co(iPr-amd)₂ → C₁₆H₃₃CoN₄* + H*, by C–H scission", "note": "By r²SCAN+rVV10 at 150 °C its H could return within a second, so its rate holds only if that H is carried off.", "vibrations": "calculated", "over_its_transition_state_from_the_bound_molecule": {"log10_prefactor_per_second_at_250_C": 13.5, "arrhenius_activation_energy_eV_at_250_C": {"r²SCAN+rVV10": 0.77, "rev-vdW-DF2": 0.78, "optB88-vdW": 0.82}, "log10_rate_constant_per_second": {"r²SCAN+rVV10": [4.4, 6.1, 7.3, 8.2], "rev-vdW-DF2": [4.2, 6.0, 7.2, 8.1], "optB88-vdW": [3.8, 5.6, 6.9, 7.8], "spread": [0.6, 0.5, 0.4, 0.4]}}, "log10_reverse_rate_constant_per_second": {"r²SCAN+rVV10": [6.8, 7.7, 8.3, 8.8], "rev-vdW-DF2": [6.0, 7.0, 7.8, 8.3], "optB88-vdW": [5.8, 6.9, 7.7, 8.2], "spread": [1.0, 0.8, 0.6, 0.6]}, "log10_chance_that_a_colliding_molecule_reacts_before_it_leaves": {"r²SCAN+rVV10": [0.0, 0.0, -0.1, -0.9], "rev-vdW-DF2": [-0.6, -2.2, -3.4, -4.2], "optB88-vdW": [0.0, -0.1, -1.1, -2.2], "spread": [0.6, 2.2, 3.3, 3.3]}, "log10_rate_per_site_per_second": {"r²SCAN+rVV10": [3.9, 4.1, 3.9, 3.1], "rev-vdW-DF2": [3.5, 1.9, 0.7, -0.2], "optB88-vdW": [3.6, 4.0, 3.0, 1.8], "spread": [0.4, 2.2, 3.2, 3.3]}}]}, "notes_on_the_results": {"doubts": ["The bound molecule has a bond far longer than in the gas (Co–N, by 26%), so it's only loosely called whole.", "The lowest pose, at -1.96 eV in r²SCAN+rVV10, has one of the molecule's own bonds open. It isn't taken as the bound molecule, as a reaction's path opens such a bond on its way. That can be easy, and a molecule that settles in that pose is held more firmly, and may face higher barriers, than is given.", "No result was reached for scission of its Co–iPr-amd bond, which might be fast."]}, "run_times": ["placing of the adsorbate's starts, by geometry alone: 11 s on 4 vCPUs (AMD EPYC).", "relaxations with a learned potential, and not DFT, 2 runs (163 atoms): 3 to 90 s each on one shared H100.", "anneals by molecular dynamics, and relaxations with a learned potential, and not DFT, 4 runs (163 atoms): 24 to 99 s each on one shared H100.", "search for poses with the learned potential PET-MAD-S 1.6.0 and D3 (163 atoms): 2,989 s on 16 vCPUs (AMD EPYC).", "r²SCAN+rVV10 relaxation in our DFT code, with the learned potential PET-MAD choosing the steps (108 atoms): 86 s on 32 vCPUs (AMD EPYC).", "r²SCAN+rVV10 single point in our DFT code, with a search for lower electronic states (108 atoms): 973 s on 32 vCPUs (AMD EPYC).", "r²SCAN+rVV10 relaxation of a molecule in our DFT code, with the learned potential PET-MAD choosing the steps, 2 runs (55 atoms): 694 to 946 s each on 16 vCPUs (AMD EPYC, Intel Xeon).", "r²SCAN+rVV10 single point of a molecule in our DFT code, with a search for lower electronic states (55 atoms): 160 s on 16 vCPUs (Intel Xeon).", "r²SCAN+rVV10 relaxation in our DFT code, with the learned potential PET-MAD choosing the steps, 9 runs (163 atoms): 1,240 to 15,125 s each on 60 vCPUs (AMD EPYC, Intel Xeon).", "r²SCAN+rVV10 single point in our DFT code, with a search for lower electronic states, 14 runs (163 atoms): 719 to 2,067 s each on 60 vCPUs (AMD EPYC, Intel Xeon).", "search for the step's paths with the learned potential PET-MAD and D3(BJ), 2 runs (163 atoms): 5,433 to 12,622 s each on 16 vCPUs (AMD EPYC, Intel Xeon).", "r²SCAN+rVV10 search for saddles and their ends in our DFT code, with the learned potential PET-MAD choosing the steps, 7 runs (163 atoms): 6,942 to 33,103 s each on 60 vCPUs (AMD EPYC, Intel Xeon).", "rev-vdW-DF2 single point in our DFT code, with a search for lower electronic states, 2 runs (163 atoms): 564 to 688 s each on 60 vCPUs (AMD EPYC).", "optB88-vdW single point in our DFT code, with a search for lower electronic states, 2 runs (163 atoms): 495 to 910 s each on 60 vCPUs (AMD EPYC).", "RPBE single point in our DFT code, with a search for lower electronic states, 2 runs (163 atoms): 387 to 580 s each on 60 vCPUs (AMD EPYC).", "rev-vdW-DF2 single point of a molecule in our DFT code, with a search for lower electronic states (55 atoms): 55 s on 16 vCPUs (AMD EPYC).", "optB88-vdW single point of a molecule in our DFT code, with a search for lower electronic states (55 atoms): 94 s on 16 vCPUs (Intel Xeon).", "RPBE single point of a molecule in our DFT code, with a search for lower electronic states (55 atoms): 39 s on 16 vCPUs (AMD EPYC).", "rev-vdW-DF2 single point in our DFT code, with a search for lower electronic states (108 atoms): 496 s on 32 vCPUs (Intel Xeon).", "optB88-vdW single point in our DFT code, with a search for lower electronic states (108 atoms): 273 s on 32 vCPUs (AMD EPYC).", "RPBE single point in our DFT code, with a search for lower electronic states (108 atoms): 794 s on 32 vCPUs (Intel Xeon).", "rev-vdW-DF2 single points on 3 structures in our DFT code, with a search for lower electronic states, 3 runs (163 atoms): 1,177 to 1,740 s each on 60 vCPUs (AMD EPYC).", "optB88-vdW single points on 3 structures in our DFT code, with a search for lower electronic states, 3 runs (163 atoms): 1,372 to 1,949 s each on 60 vCPUs (AMD EPYC).", "RPBE single points on 3 structures in our DFT code, with a search for lower electronic states, 3 runs (163 atoms): 1,558 to 2,410 s each on 60 vCPUs (AMD EPYC).", "r²SCAN+rVV10 force constants by finite differences in our DFT code, 12 runs (163 atoms): 8,274 to 15,872 s each on 60 vCPUs (AMD EPYC).", "r²SCAN+rVV10 force constants by finite differences in our DFT code, 2 runs (55 atoms): 4,549 to 12,852 s each on 16 vCPUs (Intel Xeon)."]}